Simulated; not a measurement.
{"formula": "C10H10O12Zn2", "space_group": "P2_1/c", "property": "electric field gradients and quadrupole couplings", "method": {"name": "r²SCAN+rVV10", "program": "dft", "known_error": "In our tests on 74 crystals, 83 quadrupole couplings of various elements lay typically 10% from the measured ones, and within 25% four times in five, though small ones can be far off."}, "notes": ["The gradients are for atoms at rest. Vzz is the tensor's principal value of largest size. A coupling is the size of eQVzz/h, for the isotope's tabulated quadrupole moment Q (Stone, IAEA, INDC(NDS)-0833, 2021). A site's number counts its element's sites in the structure's order.", "Our tests had no ²H. Where water or a CH₃, NH₃ or NH₄ group turns, a measured coupling is an average, and can be far smaller.", "The remaining notes are on the crystal's structure and ground state.", "The gap in r²SCAN+rVV10 is typically 20 to 30% too narrow, by our tests."], "caution": "Some of these results are doubtful; see the notes after them.", "structure": {"cell": {"a": 5.126, "b": 16.211, "c": 8.995, "beta": 116.25}, "sites": [["Zn", "4e", 0.0312, 0.1654, 0.3708], ["H", "4e", 0.0382, 0.0884, 0.6393], ["H", "4e", -0.0083, 0.6853, 0.8452], ["H", "4e", 0.3564, 0.0534, 0.5558], ["H", "4e", 0.3918, 0.6005, 0.6454], ["H", "4e", 0.4265, 0.6125, 0.9806], ["C", "4e", 0.0565, 0.0845, 0.026], ["C", "4e", 0.091, 0.1762, 0.0486], ["C", "4e", 0.2182, 0.5565, 0.5829], ["C", "4e", 0.2783, 0.0274, 0.1095], ["C", "4e", 0.4191, 0.554, 0.2775], ["O", "4e", 0.0621, 0.2156, 0.9216], ["O", "4e", 0.0715, 0.6374, 0.9189], ["O", "4e", 0.124, 0.2088, 0.1825], ["O", "4e", 0.2436, 0.503, 0.1789], ["O", "4e", 0.3722, 0.0913, 0.4743], ["O", "4e", 0.3557, 0.6285, 0.2891]], "relaxed_in": "r²SCAN+rVV10", "starting_structure": "a measured one from the Crystallography Open Database"}, "values": {"sites": {"Zn": {"Vzz_1e21_V_per_m2": -2.49, "asymmetry": 0.92, "Vzz_axis": "towards a neighbouring O", "isotope": "67Zn", "quadrupole_coupling_size_MHz": 7.36, "highest_NQR_line_MHz": 1.97}, "H1": {"Vzz_1e21_V_per_m2": 3.44, "asymmetry": 0.08, "isotope": "2H", "quadrupole_coupling_size_MHz": 0.238, "highest_NQR_line_MHz": 0.183}, "H2": {"Vzz_1e21_V_per_m2": 3.29, "asymmetry": 0.11, "isotope": "2H", "quadrupole_coupling_size_MHz": 0.227, "highest_NQR_line_MHz": 0.177}, "H3": {"Vzz_1e21_V_per_m2": 3.15, "asymmetry": 0.13, "isotope": "2H", "quadrupole_coupling_size_MHz": 0.218, "highest_NQR_line_MHz": 0.171}, "H4": {"Vzz_1e21_V_per_m2": 2.84, "asymmetry": 0.06, "isotope": "2H", "quadrupole_coupling_size_MHz": 0.196, "highest_NQR_line_MHz": 0.15}, "H5": {"Vzz_1e21_V_per_m2": 3.07, "asymmetry": 0.13, "isotope": "2H", "quadrupole_coupling_size_MHz": 0.212, "highest_NQR_line_MHz": 0.166}, "C1": {"Vzz_1e21_V_per_m2": 2.62, "asymmetry": 0.32}, "C2": {"Vzz_1e21_V_per_m2": 3.86, "asymmetry": 0.34}, "C3": {"Vzz_1e21_V_per_m2": 3.04, "asymmetry": 0.05}, "C4": {"Vzz_1e21_V_per_m2": 2.44, "asymmetry": 0.36}, "C5": {"Vzz_1e21_V_per_m2": 3.72, "asymmetry": 0.34}, "O1": {"Vzz_1e21_V_per_m2": -11.2, "asymmetry": 0.88, "isotope": "17O", "quadrupole_coupling_size_MHz": 6.93, "highest_NQR_line_MHz": 1.87}, "O2": {"Vzz_1e21_V_per_m2": -11.2, "asymmetry": 0.92, "isotope": "17O", "quadrupole_coupling_size_MHz": 6.92, "highest_NQR_line_MHz": 1.85}, "O3": {"Vzz_1e21_V_per_m2": -10.8, "asymmetry": 0.9, "isotope": "17O", "quadrupole_coupling_size_MHz": 6.67, "highest_NQR_line_MHz": 1.79}, "O4": {"Vzz_1e21_V_per_m2": -13.2, "asymmetry": 0.55, "isotope": "17O", "quadrupole_coupling_size_MHz": 8.16, "highest_NQR_line_MHz": 2.33}, "O5": {"Vzz_1e21_V_per_m2": -13.1, "asymmetry": 0.62, "isotope": "17O", "quadrupole_coupling_size_MHz": 8.11, "highest_NQR_line_MHz": 2.29}, "O6": {"Vzz_1e21_V_per_m2": 10.1, "asymmetry": 0.99, "isotope": "17O", "quadrupole_coupling_size_MHz": 6.23, "highest_NQR_line_MHz": 1.65}}}, "ground_state": {"method": "r²SCAN+rVV10", "program": "dft", "energy_above_hull_meV_per_atom": 109, "magnetic_order": "none"}, "notes_on_the_results": {"notes": ["Where the asymmetry is near 1, Vzz's sign and axis say little."]}, "run_times": {"this_property": ["r²SCAN+rVV10 single point with electric field gradients (68 atoms, 72 k-points): 37 s on 16 vCPUs (AMD EPYC)."]}}